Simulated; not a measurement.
{"formula": "CaVSb2O8", "space_group": "Cmmm", "property": "refractive index and optical absorption", "method": {"name": "r²SCAN+U by independent particles, moved to HSE06's gap, without excitons, local fields, phonons or spin–orbit coupling", "program": "dft", "known_error": "We have no test on magnets, and in our tests on 54 other crystals with direct gaps over 1.2 eV, it missed the refractive index measured below the gap by 3% on average."}, "notes": ["HSE06 can hold up moments and open a false gap in a compound that is really a metal, as many with one d electron or a mixed valence are.", "The onsets share the error of HSE06's gap. In our tests on seven magnetic oxides of Ti or V, HSE06's gap was 0.9 to 2.2 eV wider than the measured one.", "The remaining notes are on the crystal's structure and ground state.", "r²SCAN+U can choose the wrong magnetic order, or give one to a crystal that really has none.", "A U can give moments to a compound with one d electron that really has none, as it does the metal SrVO₃, and VO₂, whose ions really pair."], "caution": "Some of these results are doubtful; see the notes after them.", "structure": {"cell": {"a": 6.561, "b": 6.913, "c": 6.27}, "sites": [["Ca", "2a", 0, 0, 0], ["V", "2d", 0, 0, 0.5], ["Sb", "4l", 0, 0.5, 0.2551], ["O", "4i", 0, 0.3234, 0], ["O", "4j", 0, 0.3031, 0.5], ["O", "8o", 0.2036, 0, 0.2857]], "relaxed_in": "r²SCAN+U (U = 1 eV on V)", "starting_structure": "a calculated one from the Alexandria database"}, "values": {"refractive_index_at_long_wavelengths": 2.06, "electronic_permittivity": 4.25, "refractive_index_at_589_nm": 2.13, "refractive_index_at_589_nm_by_polarisation": {"along a": 2.21, "along b": 2.01, "along c": 2.17}, "birefringence_at_long_wavelengths": 0.171, "birefringence_at_589_nm": 0.197, "abbe_number": null, "onset_of_direct_absorption_at_1_per_μm_eV": 3.57, "onset_above_band_gap_eV": 1.39, "onset_of_direct_absorption_at_10_per_μm_eV": 3.94, "direct_absorption_at_589_nm_per_μm": 0, "efficiency_of_an_ideal_solar_cell_0.5_μm_thick_by_direct_absorption_percent": 2.1}, "ground_state": {"method": "r²SCAN+U", "program": "dft", "energy_above_hull_meV_per_atom": 122, "magnetic_order": "antiferromagnetic"}, "notes_on_the_results": {"notes": ["Those differ slightly, which adds to the error of any difference between the runs, and can by itself fail a check.", "Every transition is moved up by 1.39 eV, which makes the least direct gap 2.34 eV, as in HSE06. The band gap in HSE06 is 2.18 eV, and without phonons nothing is absorbed between the two. The spectrum's run in the DFT code moved the transitions up by 1.69 eV, and our own script moved them from there to HSE06's direct gap, keeping their dipoles and finding the change in ε₁ by the Kramers–Kronig relation.", "The transition across r²SCAN+U's least direct gap is forbidden or nearly so: its Kane energy 2|p|²/m is under 0.01 eV. No transition at that point up to 3.0 eV higher has a mean Kane energy of 1 eV.", "Direct absorption that is under 1 per μm, but can still matter in a thick piece, begins at the least direct gap of 2.34 eV.", "Some polarisation reaches 1 per μm at 3.49 eV, and at 4.10 eV all of them do, a spread of 0.61 eV. By axis, it is first reached at 3.49 eV along a, 3.75 eV along b and 4.10 eV along c.", "Up to 9 eV, the mean ε₂, smoothed by 0.1 eV, has peaks of 3.3 at 4.6 eV, 3.6 at 6.4 eV and 3.4 at 7.7 eV.", "The mean index rises by 0.0599 from 656 to 486 nm, for an Abbe number of 18.9, which doesn't count, since the crystal absorbs at or near those wavelengths.", "The mean indices, the absorption, its onsets and the efficiency are from n and k averaged over the three principal polarisations, whose permittivities are the eigenvalues of the complex tensor. The electronic permittivity is the mean of those eigenvalues in the static limit, and so needn't be the mean index squared.", "Sunlight (AM1.5G) offers 10.9 mA/cm² above the band gap of 2.18 eV, of which a film 500 nm thick on a mirror, with no reflection at its front, absorbs 1.2 by direct transitions. With only the radiative loss of a perfect absorber with that gap, a film's efficiency would be 2.1%. That is as uncertain as the absorption near the edge.", "The shift exceeds the gap that it corrects, so the strength of the absorption near the edge is uncertain. Where that absorption is strong, the index is uncertain too, even at long wavelengths. In a magnet one shift for all transitions is crude, and those within an ion's own shell, which colour many such crystals, are missing. If p, d or f levels of Sb form a band edge, spin–orbit coupling mixes them, which can brighten a weak or forbidden transition, though not one that parity forbids, and can shrink the spread between polarisations."]}, "run_times": {"this_property": ["HSE06 single point with band energies (24 atoms, 32 k-points, bands at 4 k-points, spin-polarised): 52 s on 16 vCPUs (AMD EPYC).", "PBEsol+U single point (24 atoms, 16 k-points, spin-polarised): 42 s on 4 vCPUs (Intel Xeon).", "PBEsol+U single point (24 atoms, 16 k-points, spin-polarised): 5 s on 16 vCPUs (Intel Xeon).", "PBEsol+U search for the lowest filling of the orbitals (24 atoms, 16 k-points, spin-polarised, light settings): 3.8 min on 4 vCPUs (Intel Xeon).", "HSE06 single point with band energies (24 atoms, 32 k-points, bands at 4 k-points, spin-polarised): 5.2 min on 16 vCPUs (Intel Xeon).", "r²SCAN+U single point with independent-particle optics (24 atoms, 128 k-points, 186 bands, k·p interpolation between the k-points, spin-polarised): 93 s on 16 vCPUs (AMD EPYC).", "r²SCAN+U single point with independent-particle optics (24 atoms, 128 k-points, 1 k-point for the optics, 51 empty bands, spin-polarised): 24 s on 16 vCPUs (AMD EPYC).", "Together these used 2.5 vCPU-hours.", "Of these, the runs added for a hybrid functional (methods run: HSE06, PBEsol+U) used 2.0 vCPU-hours.", "Of these, the runs added for an absorption spectrum (methods run: r²SCAN+U) used 31 vCPU-minutes.", "A calculation may also rest on runs that weren't added for it."]}}